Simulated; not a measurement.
{"series": "A molecule breaks one of a surface atom's bonds (the etchant: HCl; the proton's relay: none; the surface: α-cristobalite SiO₂(101) with 4.9 single silanols per nm²; the site: 1; the bond: to OH; the atom's end groups: (OH); the atom's bonds to the solid: 3)", "what_changes": "the reacting element", "about": "These values are gathered from the members' own records, and the series may have further members that aren't given here. A pair of members is compared in the methods that have both. The methods disagree on it if two put it in opposite orders, each by more than any stated margin, and it's otherwise too close to tell if one is within that margin. Signs are counted likewise. A percentage is null where the mean size is within the margin. Agreement between methods doesn't show that they're right.", "quantities": [{"quantity": "the adsorption energy, in eV", "methods_and_checks": ["Plane-wave PAW DFT on slabs in VASP 6.6.1, with no zero-point terms. A learned potential proposed the structures, r²SCAN+rVV10 converged them, and any other method is a single point on those. Where 17 saddles from the same search were set against experiments, mostly for small molecules on silicon and metals, r²SCAN+rVV10's energy from the gas was off by 0.38 eV on average (70% of their mean size), and too low in 16. Against seven measured activation energies of eliminations from silanes, halodisilanes and germanes in the gas, r²SCAN+rVV10 with zero-point terms was off by 0.18 eV on average (8%), and missed our mark on the changes between like reactions (0.28 eV off, or about 100% of their mean size). On those molecules ωB97M-V (7%) and CCSD(T) (5%) met our marks. The highest step of one atom's removal didn't predict the measured activation energies of eight whole etches of Si and SiO₂, and missed our mark. Three of those, all by halogens or their atoms, had a stage for which no path to a stable product was found, and the other five were off by 0.8 eV on average (about 80%). These checks, and any counts of repeated searches, are from calculations in our DFT code, another code. The quickest 26 of 28 steps that were searched afresh in both codes had the same sort of outcome, though in one a search found only a part of the path. Their r²SCAN+rVV10 barriers and other energies differed by a mean 0.018 eV (under 2%), and by at most 0.05 eV but for two reaction energies (0.13 and 0.28 eV), whose searches probably found different products. The other 2 weren't compared. RPBE has no dispersion term, so can put a state that dispersion binds, as it does a large adsorbed molecule, far too high. The methods' agreement is therefore also counted without it. A value “on a cluster” is a hybrid's on the slab, corrected to the named method on a cluster that is cut from it, and so isn't independent of that hybrid's."], "members": [{"member": "Ge", "r²SCAN+rVV10": -0.4, "CCSD(T) on a cluster": -0.32, "HSE06-D3(BJ)": -0.4, "rev-vdW-DF2": -0.36, "RPBE": -0.11, "ωB97M-V on a cluster": -0.34}, {"member": "Hf", "note": "Its own record lists a doubt. Its path starts with one bond already parted, for which no saddle was located.", "r²SCAN+rVV10": -0.52, "HSE06-D3(BJ)": -0.53, "rev-vdW-DF2": -0.49, "RPBE": -0.21, "ωB97M-V on a cluster": -0.53}, {"member": "Sn", "note": "Its own record lists a doubt. Its path starts with one bond already parted, for which no saddle was located.", "r²SCAN+rVV10": -0.47, "CCSD(T) on a cluster": -0.45, "HSE06-D3(BJ)": -0.46, "rev-vdW-DF2": -0.43, "RPBE": -0.13, "ωB97M-V on a cluster": -0.46}, {"member": "Ti", "note": "Its own record lists a doubt. Its path starts with one bond already parted, for which no saddle was located.", "r²SCAN+rVV10": -0.47, "CCSD(T) on a cluster": -0.49, "HSE06-D3(BJ)": -0.49, "rev-vdW-DF2": -0.44, "RPBE": -0.17, "ωB97M-V on a cluster": -0.48}, {"member": "Zr", "note": "Its own record lists a doubt. Its path starts with one bond already parted, for which no saddle was located.", "r²SCAN+rVV10": -0.52, "CCSD(T) on a cluster": -0.53, "HSE06-D3(BJ)": -0.54, "rev-vdW-DF2": -0.49, "RPBE": -0.21, "ωB97M-V on a cluster": -0.53}], "agreement": {"margin": 0.03, "all methods but CCSD(T) on a cluster and RPBE and ωB97M-V on a cluster": {"on_each_member's_sign": {"agree": 5, "disagree": 0}, "on_each_pair's_order": {"agree": 8, "disagree": 0, "too_close_to_tell": 2}}, "all methods": {"on_each_member's_sign": {"agree": 5, "disagree": 0}, "on_each_pair's_order": {"agree": 7, "disagree": 0, "too_close_to_tell": 3}}, "HSE06-D3(BJ) against r²SCAN+rVV10": {"on_each_member's_sign": {"agree": 5, "disagree": 0}, "on_each_pair's_order": {"agree": 8, "disagree": 0, "too_close_to_tell": 2}, "mean_difference": -0.008, "mean_absolute_difference_as_percent_of_the_mean_size": 2.5, "mean_absolute_difference_in_changes_between_members_as_percent_of_their_mean_size": 27.6}, "rev-vdW-DF2 against r²SCAN+rVV10": {"on_each_member's_sign": {"agree": 5, "disagree": 0}, "on_each_pair's_order": {"agree": 8, "disagree": 0, "too_close_to_tell": 2}, "mean_difference": 0.034, "mean_absolute_difference_as_percent_of_the_mean_size": 7.1, "mean_absolute_difference_in_changes_between_members_as_percent_of_their_mean_size": 10.3}, "RPBE against r²SCAN+rVV10": {"on_each_member's_sign": {"agree": 5, "disagree": 0}, "on_each_pair's_order": {"agree": 7, "disagree": 0, "too_close_to_tell": 3}, "mean_difference": 0.31, "mean_absolute_difference_as_percent_of_the_mean_size": 65.1, "mean_absolute_difference_in_changes_between_members_as_percent_of_their_mean_size": 37.9}, "ωB97M-V on a cluster against r²SCAN+rVV10": {"on_each_member's_sign": {"agree": 5, "disagree": 0}, "on_each_pair's_order": {"agree": 8, "disagree": 0, "too_close_to_tell": 2}, "mean_difference": 0.008, "mean_absolute_difference_as_percent_of_the_mean_size": 4.2, "mean_absolute_difference_in_changes_between_members_as_percent_of_their_mean_size": 55.2}, "CCSD(T) on a cluster against r²SCAN+rVV10": {"on_each_member's_sign": {"agree": 4, "disagree": 0}, "on_each_pair's_order": {"agree": 5, "disagree": 0, "too_close_to_tell": 1}, "mean_difference": 0.0175, "mean_absolute_difference_as_percent_of_the_mean_size": 7.0, "mean_absolute_difference_in_changes_between_members_as_percent_of_their_mean_size": 91.7}}}, {"quantity": "the reaction energy, in eV", "methods_and_checks": ["Plane-wave PAW DFT on slabs in VASP 6.6.1, with no zero-point terms. A learned potential proposed the structures, r²SCAN+rVV10 converged them, and any other method is a single point on those. Where 17 saddles from the same search were set against experiments, mostly for small molecules on silicon and metals, r²SCAN+rVV10's energy from the gas was off by 0.38 eV on average (70% of their mean size), and too low in 16. Against seven measured activation energies of eliminations from silanes, halodisilanes and germanes in the gas, r²SCAN+rVV10 with zero-point terms was off by 0.18 eV on average (8%), and missed our mark on the changes between like reactions (0.28 eV off, or about 100% of their mean size). On those molecules ωB97M-V (7%) and CCSD(T) (5%) met our marks. The highest step of one atom's removal didn't predict the measured activation energies of eight whole etches of Si and SiO₂, and missed our mark. Three of those, all by halogens or their atoms, had a stage for which no path to a stable product was found, and the other five were off by 0.8 eV on average (about 80%). These checks, and any counts of repeated searches, are from calculations in our DFT code, another code. The quickest 26 of 28 steps that were searched afresh in both codes had the same sort of outcome, though in one a search found only a part of the path. Their r²SCAN+rVV10 barriers and other energies differed by a mean 0.018 eV (under 2%), and by at most 0.05 eV but for two reaction energies (0.13 and 0.28 eV), whose searches probably found different products. The other 2 weren't compared. RPBE has no dispersion term, so can put a state that dispersion binds, as it does a large adsorbed molecule, far too high. The methods' agreement is therefore also counted without it. A value “on a cluster” is a hybrid's on the slab, corrected to the named method on a cluster that is cut from it, and so isn't independent of that hybrid's."], "members": [{"member": "Ge", "note": "It's to the lowest product found. The path's own is -0.11 eV in r²SCAN+rVV10.", "r²SCAN+rVV10": -0.2, "HSE06-D3(BJ)": -0.28, "rev-vdW-DF2": -0.21, "RPBE": -0.24}, {"member": "Hf", "note": "Its own record lists a doubt.", "r²SCAN+rVV10": -0.36, "HSE06-D3(BJ)": -0.46, "rev-vdW-DF2": -0.33, "RPBE": -0.44, "ωB97M-V on a cluster": -0.41}, {"member": "Sn", "note": "Its own record lists a doubt.", "r²SCAN+rVV10": -0.51, "CCSD(T) on a cluster": -0.55, "HSE06-D3(BJ)": -0.61, "rev-vdW-DF2": -0.49, "RPBE": -0.56, "ωB97M-V on a cluster": -0.57}, {"member": "Ti", "note": "Its own record lists a doubt.", "r²SCAN+rVV10": -0.25, "CCSD(T) on a cluster": -0.28, "HSE06-D3(BJ)": -0.32, "rev-vdW-DF2": -0.23, "RPBE": -0.3, "ωB97M-V on a cluster": -0.26}, {"member": "Zr", "note": "Its own record lists a doubt.", "r²SCAN+rVV10": -0.39, "CCSD(T) on a cluster": -0.42, "HSE06-D3(BJ)": -0.47, "rev-vdW-DF2": -0.35, "RPBE": -0.45, "ωB97M-V on a cluster": -0.41}], "agreement": {"margin": 0.03, "all methods but RPBE and ωB97M-V on a cluster and CCSD(T) on a cluster": {"on_each_member's_sign": {"agree": 5, "disagree": 0}, "on_each_pair's_order": {"agree": 8, "disagree": 0, "too_close_to_tell": 2}}, "all methods": {"on_each_member's_sign": {"agree": 5, "disagree": 0}, "on_each_pair's_order": {"agree": 8, "disagree": 0, "too_close_to_tell": 2}}, "HSE06-D3(BJ) against r²SCAN+rVV10": {"on_each_member's_sign": {"agree": 5, "disagree": 0}, "on_each_pair's_order": {"agree": 9, "disagree": 0, "too_close_to_tell": 1}, "mean_difference": -0.086, "mean_absolute_difference_as_percent_of_the_mean_size": 25.1, "mean_absolute_difference_in_changes_between_members_as_percent_of_their_mean_size": 10.5}, "rev-vdW-DF2 against r²SCAN+rVV10": {"on_each_member's_sign": {"agree": 5, "disagree": 0}, "on_each_pair's_order": {"agree": 8, "disagree": 0, "too_close_to_tell": 2}, "mean_difference": 0.02, "mean_absolute_difference_as_percent_of_the_mean_size": 7.0, "mean_absolute_difference_in_changes_between_members_as_percent_of_their_mean_size": 14.5}, "RPBE against r²SCAN+rVV10": {"on_each_member's_sign": {"agree": 5, "disagree": 0}, "on_each_pair's_order": {"agree": 9, "disagree": 0, "too_close_to_tell": 1}, "mean_difference": -0.056, "mean_absolute_difference_as_percent_of_the_mean_size": 16.4, "mean_absolute_difference_in_changes_between_members_as_percent_of_their_mean_size": 11.8}, "ωB97M-V on a cluster against r²SCAN+rVV10": {"on_each_member's_sign": {"agree": 4, "disagree": 0}, "on_each_pair's_order": {"agree": 5, "disagree": 0, "too_close_to_tell": 1}, "mean_difference": -0.035, "mean_absolute_difference_as_percent_of_the_mean_size": 9.3, "mean_absolute_difference_in_changes_between_members_as_percent_of_their_mean_size": 22.2}, "CCSD(T) on a cluster against r²SCAN+rVV10": {"on_each_member's_sign": {"agree": 3, "disagree": 0}, "on_each_pair's_order": {"agree": 3, "disagree": 0}, "mean_difference": -0.0333, "mean_absolute_difference_as_percent_of_the_mean_size": 8.7, "mean_absolute_difference_in_changes_between_members_as_percent_of_their_mean_size": 3.8}}}]}